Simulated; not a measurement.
{"formula": "ZrOTe", "space_group": "P4/nmm", "property": "point defect", "of": {"defect": "F on Te's site"}, "method": {"name": "DD-RSH-CAM supercell at one k-point, with the atoms held where r²SCAN+rVV10 left them after a search in PBEsol, and corrected for its size", "program": "VASP 6.6.1, with our DFT code for the band gap and the permittivities, and pydefect 0.10.1 for the correction", "known_error": "Seventeen donors' levels were 0.19 eV from measured ones on average, but the six deeper than 0.1 eV were 0.4 off and the worst 1.7."}, "notes": ["Charges from +1 to −1 were calculated, in a supercell of 48 atoms whose images lie 10.3 Å apart. There, at one mean-value k-point, away from Γ, VASP relaxed nine defect structures with PBEsol, and then, with r²SCAN+rVV10, the best at each charge that the defect held. A relaxation stops, often at its first step in the second functional, once it is predicted to gain under 4 meV more in the first or 8 meV in the second, and that gain is counted. One that runs out of steps may have up to 50 meV left. The size correction (after Kumagai and Oba) uses a static permittivity of 11 to 24 by axis.", "Only the nearest neighbours are listed, so longer bonds may be left out.", "A shallow level's depth isn't the hybrid's own, since the model takes its mass and permittivity from the study in r²SCAN.", "The remaining notes are on the crystal's structure and ground state.", "With spin–orbit coupling a gap in r²SCAN+rVV10 is usually too narrow, so it needn't be nearer the real one than the gap without."], "caution": "Some of these results are doubtful; see the notes after them.", "structure": {"origin_choice": 2, "cell": {"a": 3.646, "c": 8.987}, "sites": [["Zr", "2c", 0.25, 0.25, 0.1334], ["O", "2a", 0.75, 0.25, 0], ["Te", "2c", 0.25, 0.25, 0.6818]], "relaxed_in": "r²SCAN+rVV10", "starting_structure": "a calculated one from the Alexandria database"}, "values": {"host_band_gap_eV": 1.3, "stable_charges": [1, 0], "further_charges_may_be_stable": true, "transition_levels": [{"charges": "+1/0", "above_valence_band_eV": 1.26, "below_conduction_band_eV": 0.04, "kind": "shallow donor"}]}, "ground_state": {"method": "r²SCAN+rVV10", "program": "our DFT code", "energy_above_hull_meV_per_atom": 21, "magnetic_order": "none"}, "notes_on_the_results": {"notes": ["VASP then ran DD-RSH-CAM on two of the defect's structures and on the perfect cell, with the atoms held. Those are the states that were stable in r²SCAN or might become so, and the hybrid hasn't tested any other charge. The valence-band top is the perfect cell's highest level, moved by r²SCAN's step from its k-point to the true top, and the gap of 1.3 eV is DD-RSH-CAM's by our DFT code. These values leave out spin–orbit coupling, which narrows the ground state's gap by 0.23 eV. DD-RSH-CAM's share of exact exchange falls from 100% at short range to 9% at long range, which is the inverse of the crystal's electronic permittivity, and is half way between at 0.4 Å. Where a band edge is made of d levels whose shell isn't full, DD-RSH-CAM's gap can be far too wide: by 1 to 3 eV in the monoxides from MnO to NiO (Liu et al., 2020, J. Phys.: Condens. Matter 32, 015502). In our tests it is 0.7 eV too wide in TiO₂, whose shell is empty, and in LiCoO₂, whose cobalt has no moment, it is 6.5 eV where HSE06 gives 4.2.", "As the Fermi level rises through the gap, the defect's charge goes from +1 to 0. (+1/0) is shallow: no deeper state of its electron was found, and a hydrogen-like model with a calculated band mass of 1.1 free-electron masses binds it by roughly 0.042 eV. No negative state was found to be stable in the gap.", "Counting from the valence-band top, the study from r²SCAN+rVV10's energies, in HSE06's gap of 1.3 eV, has (+1/0) shallow, about 0.042 eV from the conduction-band bottom by a hydrogen-like model.", "At a charge of +1, it has 2 Zr at 2.26 Å, 4 O at 2.45 to 3.19 Å and 3 Te at 3.15 to 3.63 Å, where Te had 4 Zr at 3.07 Å, 4 O at 3.39 Å and 4 Te at 3.65 Å (of which 2 Zr are now 3.28 Å away and 1 Te is now 4.09 Å away), and lies 1.1 Å off the site.", "In DD-RSH-CAM some of the charge is in a band at a charge of 0, so that state is left out.", "At a charge of −1 the extra electrons spread widely from each of the search's usual starting structures that settled in PBEsol, whose conduction band lies too low. So three distorted starting structures were relaxed again at a k-point where that band lies 0.21 eV higher. None gave a settled structure with those electrons localised in the gap. A DX centre isn't ruled out.", "These further numbers aren't settled. A state at a charge of 0 isn't counted, since some of the charge is in a band. If it is counted, then by DD-RSH-CAM's own states, at +1 and 0, (+1/0) lies 0.12 eV below the conduction-band bottom. The energy of so spread an electron depends on the cell. At its one k-point, the perfect crystal's lowest empty level lies 0.17 eV above the conduction-band bottom, and the electron gains up to 0.18 eV by exchange with itself.", "The remaining notes are on the crystal's structure and ground state.", "At its size, the gap in r²SCAN+rVV10 is typically 20 to 40% too narrow, by our tests, and can be under half the real one."]}, "run_times": {"this_property": ["Our DFT code, r²SCAN DFPT permittivity and Born charges with their ground state (6 atoms, 196 k-points, 1,176-point k-mesh for the density and further k-points of its own for the field's response): 55 s on 4 vCPUs (AMD EPYC 9R45).", "Our DFT code, RPA@r²SCAN dielectric matrix at one q-point with its ground state (6 atoms, 9 k-points, 1,072 empty bands, 150 eV screening cutoff): 18 s on 16 vCPUs (Intel Xeon).", "Our DFT code, DD-RSH-CAM single point (6 atoms, 128 k-points): 22 s on 16 vCPUs (Intel Xeon).", "Our DFT code, DD-RSH-CAM's screened stand-in single point with band energies (6 atoms, 128 k-points, bands at 2 k-points): 42 s on 16 vCPUs (Intel Xeon).", "Our DFT code, r²SCAN single point, 2 runs (6 atoms): 6 s (100 k-points) and 6 s (294 k-points) on 4 vCPUs (AMD EPYC).", "Our DFT code, r²SCAN single point with band energies, 2 runs (6 atoms, 196 k-points): 7 s (bands at 17 k-points) and 11 s (bands at 123 k-points) on 4 vCPUs (AMD EPYC).", "Our DFT code, HSE06 single point with band energies (6 atoms, 128 k-points, bands at 2 k-points): 37 s on 16 vCPUs (Intel Xeon).", "Our DFT code, r²SCAN single point with band energies (6 atoms, 144 k-points, bands at 4 k-points): 7 s on 4 vCPUs (Intel Xeon).", "Our DFT code, r²SCAN DFPT Γ-point phonons, permittivity and Born charges with their ground state (6 atoms, 196 k-points, 1,176-point k-mesh for the density and further k-points of its own for the field's response): 56 s on 16 vCPUs (Intel Xeon).", "pydefect, finite-size charge corrections, 8 runs: 2 s each on 4 vCPUs, summing to 16 s.", "Its runs, timed or not, include those on the perfect crystal, and the semilocal search for the defect's structures."]}}